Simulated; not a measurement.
{"formula": "Ba3Dy2P4S16", "space_group": "Pbcn", "property": "relaxed structure and ground state", "method": {"name": "r²SCANh", "program": "our DFT code", "in_general": "The crystal is relaxed with density functional theory in our DFT code, a plane-wave PAW code, using r²SCANh, a hybrid of r²SCAN with a tenth of exact exchange, with spin. DFT starts from a learned potential's guess (PET-MAD or PET-OMat) where that lies near the starting structure, and from the starting structure too where the guess goes far. A few collinear magnetic orders are tried wherever a moment survives, and the relaxation keeps the starting symmetry unless such an order lowers it. All this is at 0 K, for perfectly ordered crystals, without zero-point energy, spin–orbit coupling, a Hubbard U or long-range dispersion forces. Here r²SCAN relaxes each crystal first and searches its magnetic orders. r²SCANh then relaxes it again on a coarser k-mesh, and its energy is corrected to the usual mesh by the change that r²SCAN shows between the two. That leaves an error of about 2 meV per atom in an insulator, and up to 20 in a metal. Where both functionals give a crystal no moments and a gap of over 0.15 eV, and r²SCAN shows that the coarser mesh displaces its structure, that is corrected in the same way.", "caveats": ["Holding 4f in the core can leave false steps in formation energy against La and Lu, which keep it in the valence. We haven't measured them in r²SCANh. A frozen 4f shell overstates the lanthanides' contraction. In our r²SCAN tests against measured cells, insulators' volumes were typically 2% too large with Pr or Nd and 1 to 2% too small with Dy to Tm, against 0.5% too large with Y, La or Lu.", "Our PAW files hold the 4f electrons of Dy in the core, as those of a trivalent ion, so its 4f moments and levels are left out unless a method treats that shell by name."]}, "notes": ["Dy is calculated as trivalent, with its 4f electrons held in the core, so their moment and levels are left out. Its PAW file is pslibrary's, regenerated by Quantum ESPRESSO 7.5's atomic code with an added f projector that was set by agreement with VASP.", "Holding 4f in the core can leave false steps in formation energy against La and Lu, which keep it in the valence. We haven't measured them in r²SCANh. A frozen 4f shell overstates the lanthanides' contraction. In our r²SCAN tests against measured cells, insulators' volumes were typically 2% too large with Pr or Nd and 1 to 2% too small with Dy to Tm, against 0.5% too large with Y, La or Lu."], "structure": {"cell": {"a": 19.267, "b": 10.342, "c": 12.691}, "sites": [["Ba", "4c", 0, 0.1171, 0.25], ["Ba", "8d", 0.2271, 0.2101, 0.6082], ["Dy", "8d", 0.0734, 0.3721, 0.8875], ["P", "8d", 0.1025, 0.4956, 0.1399], ["P", "8d", 0.131, 0.0636, 0.9514], ["S", "8d", 0.0167, 0.3884, 0.0993], ["S", "8d", 0.0324, 0.1202, 0.9149], ["S", "8d", 0.0685, 0.3207, 0.6696], ["S", "8d", 0.1469, 0.0704, 0.1117], ["S", "8d", 0.15, 0.1138, 0.3941], ["S", "8d", 0.1516, 0.4345, 0.2692], ["S", "8d", 0.1671, 0.4947, 0.5146], ["S", "8d", 0.1914, 0.2087, 0.8861]], "relaxed_in": "r²SCANh", "starting_structure": "a measured one from the Crystallography Open Database", "before_relaxation": {"space_group": "Pbcn", "cell": {"a": 19.112, "b": 10.265, "c": 12.602}, "sites": [["Ba", "4c", 0, 0.1194, 0.25], ["Ba", "8d", 0.2277, 0.2107, 0.6114], ["Dy", "8d", 0.0734, 0.3718, 0.887], ["P", "8d", 0.1025, 0.495, 0.1398], ["P", "8d", 0.1312, 0.0615, 0.9513], ["S", "8d", 0.0157, 0.3867, 0.0996], ["S", "8d", 0.0315, 0.1185, 0.9146], ["S", "8d", 0.0692, 0.3189, 0.6683], ["S", "8d", 0.1469, 0.0691, 0.1131], ["S", "8d", 0.1502, 0.1175, 0.3944], ["S", "8d", 0.1525, 0.433, 0.2695], ["S", "8d", 0.1681, 0.4938, 0.514], ["S", "8d", 0.1925, 0.207, 0.8854]]}}, "values": {"volume_Å3_per_atom": 25.29, "density_g_per_cm3": 3.61, "formation_energy_eV_per_atom": -1.415, "band_gap_eV": 3.39, "least_direct_gap_eV": 3.41, "magnetic_order_without_4f_moments": "none"}, "measured": ["The calculation began from the structure of COD 4000670 (Klawitter et al., Chemistry of Materials, 2005, doi:10.1021/cm051860n)."], "notes_on_the_results": {"notes": ["Relaxed Ba₃Dy₂P₄S₁₆: space group Pbcn, 100 atoms in the primitive cell, 25.29 Å³ per atom, 3.61 g/cm³", "Neighbours: Ba1 has 8 S at 3.28 to 3.42 Å [distorted BaS₈ cube]. Ba2 has 9 S at 3.25 to 3.59 Å. Dy has 8 S at 2.74 to 3.03 Å. P1 and P2 have 4 S at 2.00 to 2.07 Å. S1 and S3 have 1 P at 2.04 to 2.06 Å, 2 Dy at 2.82 to 3.03 Å and 1 Ba at 3.35 to 3.41 Å. S2 and S6 have 1 P at 2.00 to 2.04 Å, 1 Dy at 2.74 to 2.92 Å and 1 Ba at 3.28 to 3.45 Å. S4 has 1 P at 2.06 Å and 3 Ba (1 at 3.29, 1 at 3.32 and 1 at 3.37 Å). S5 has 1 P at 2.01 Å and 2 Ba at 3.25 and 3.42 Å. S7 and S8 have 1 P at 2.02 to 2.07 Å, 1 Dy at 2.79 to 2.83 Å and 2 Ba at 3.25 to 3.59 Å. The shortest Ba–P distance is 3.90 Å.", "Formation energy: −1.415 eV per atom, from bcc Ba (space group Im-3m), hcp Dy (space group P6_3/mmc, with weak ferromagnetic 5d moments in r²SCANh), black P (space group Cmce; measured enthalpies usually start from red P or else from white P, which lies higher) and orthorhombic S₈ (space group Fddd).", "Magnetism: no moments. Dy's 4f moment is left out, since its 4f electrons are held in the core.", "r²SCAN had relaxed the crystal to 25.33 Å³ per atom.", "Band gap (r²SCANh): 3.39 eV, indirect, from Γ to a point near k = (0.03, 0.27, 0.27). At their nearest, the two edges' k-points lie 0.21 Å⁻¹ apart. The least direct gap is 3.41 eV, at a point near k = (0, 0, 0.18). On this structure r²SCAN's gap is 2.76 eV, and its least direct gap is 2.77 eV. Here k is in the reciprocal axes of the conventional cell."]}, "run_times": {"this_calculation": ["The learned potential PET-OMat, first guess at the structure, which DFT may not use (100 atoms): 16 s on 4 vCPUs (AMD EPYC).", "Our DFT code, r²SCAN single point, 4 runs (100 atoms): from 11 s (2 k-points) to 56 s (18 k-points) on 16 vCPUs, summing to 2.5 min.", "Our DFT code, r²SCAN relaxation (100 atoms, 4 k-points, 6 steps): 50 s on 16 vCPUs (AMD EPYC).", "Our DFT code, r²SCANh relaxation (100 atoms, 2 k-points, 5 steps): 4.2 h on 32 vCPUs (Intel Xeon).", "Our DFT code, r²SCAN single point with band energies, 3 runs (100 atoms, 4 k-points): from 68 s (bands at 25 k-points) to 97 s (bands at 36 k-points) on 16 vCPUs (AMD EPYC), summing to 4.3 min.", "Our DFT code, r²SCANh single point with band energies (100 atoms, 2 k-points, bands at 2 k-points): 2.6 h on 32 vCPUs (Intel Xeon).", "Together these used 219 vCPU-hours."]}}